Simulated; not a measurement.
{"formula": "WMnNi2", "space_group": "I4/mmm", "property": "magnetic ground state among collinear orders", "method": {"name": "r²SCAN", "program": "dft", "known_error": "On metals of V to Ni other than oxides and halides in our tests, it told rightly whether a magnet has a net moment or is an antiferromagnet in 82 of 96, made strong magnets' net moments 14% too large on average, and gave moments to 13 of 22 that have no magnetic order. Its competing phases and elements may have used any of our builds. Put on one zero, their energies agreed within 0.13 meV per atom in nine of ten, but about one magnetic run in fifty ended in another state."}, "notes": ["The moments are spins alone, and a site's is that within a sphere whose radius is about 0.4 of its atom's shortest bond.", "The values with spin–orbit coupling rest on a further run, with no atom moved and the spins started along c. All the others leave it out.", "Moments that are too large can reverse the polarisation's sign, as they do in iron.", "In our tests r²SCAN made most magnetic metals' net moments too large, a few by over half. A weak moment can be several times too large, and even a large one may not be real."], "caution": "Some of these results are doubtful; see the notes after them.", "values": {"magnetic_order": "ferrimagnetic", "kind_of_order_is_decided_in_this_method": true, "net_moment_μB_per_formula_unit": 2.29, "magnetisation_T": 0.55, "site_moments_μB": {"W": -0.51, "Mn": 2.76, "Ni": 0.11}, "spin_polarisation_at_fermi_level_percent": -31, "with_spin_orbit": {"sizes_of_spin_moments_μB": {"W": 0.5, "Mn": 2.76}, "net_spin_moment_μB_per_formula_unit": 2.32}, "without_it_on_the_same_k_points": {"sizes_of_spin_moments_μB": {"W": 0.51, "Mn": 2.76}, "net_spin_moment_μB_per_formula_unit": 2.29}, "list_of_orders": [{"order": "parallel spins on Mn with W opposed", "energy_meV_per_magnetic_atom": 0}, {"order": "spins opposed in none of the Mn–Mn pairs at 3.61 Å, all at 4.52 Å and none at 7.46 Å", "energy_meV_per_magnetic_atom": 12.7}, {"order": "spins opposed in none of the Mn–Mn pairs at 3.61 Å, half at 4.52 Å and all at 7.46 Å", "energy_meV_per_magnetic_atom": 24}, {"order": "spins opposed in half of the Mn–Mn pairs at 3.61 Å, 1/4 at 4.52 Å and none at 7.46 Å", "energy_meV_per_magnetic_atom": 164}, {"order": "spins opposed in all of the Mn–Mn pairs at 3.61 Å, half at 4.52 Å and none at 7.46 Å", "energy_meV_per_magnetic_atom": 189}]}, "structure": {"cell": {"a": 3.604, "c": 7.463}, "sites": [["W", "2a", 0, 0, 0], ["Mn", "2b", 0, 0, 0.5], ["Ni", "4d", 0, 0.5, 0.25]], "relaxed_in": "r²SCAN", "starting_structure": "a calculated one from the Alexandria database"}, "ground_state": {"method": "r²SCAN", "program": "dft", "energy_above_hull_meV_per_atom": 180}, "notes_on_the_results": {"notes": ["By their coarse meshes of k-points, the list's energies can be several meV off.", "The polarisation is averaged over about 0.1 eV, and is negative since it favours the minority spin.", "This is the lowest state found from ten collinear starts. The list's distances and energies, per Mn, are from rougher runs with fewer k-points, on the structure relaxed from parallel spins. With the two compared states relaxed and with the full k-points, the best other state whose large spins aren't parallel lies 12.3 meV per Mn higher. The list leaves out further states, from +204 up."]}}